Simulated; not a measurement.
{"formula": "TlBiSnCl6", "space_group": "P4_2nm", "property": "Mössbauer parameters", "of": {"nucleus": "119Sn"}, "method": {"name": "r²SCAN+rVV10", "program": "dft", "known_error": "In our tests its isomer shifts missed 27 measured ones by 0.12 mm/s on average, and its splittings were typically a quarter off, and too large for tin(II)."}, "notes": ["The parameters are for atoms at rest. Velocities are for the γ ray of 23.87 keV. The splitting has the sign of eQVzz, for the excited level's tabulated quadrupole moment Q of −132 mb (Stone, IAEA, INDC(NDS)-0833, 2021).", "The isomer shift is against CaSnO₃ or SnO₂, from the density at the nucleus by a straight line that is fitted to the measured shifts of 27 sites. How well it ranks similar crystals hasn't been tested.", "Spin–orbit coupling is left out, which can move the gradients at and beside Tl, Bi and Sn. In our tests it moved some heavy elements' by next to nothing, and Bi's in Bi₂Se₃ by over half.", "The remaining notes are on the crystal's structure and ground state.", "Without spin–orbit coupling, the gap in r²SCAN+rVV10 of a compound of Pb, Bi or Po can be far wider than the real one, as it is in PbTe and Bi₂Te₃.", "With spin–orbit coupling a gap in r²SCAN+rVV10 is usually too narrow, so it needn't be nearer the real one than the gap without."], "values": {"sites": {"Sn": {"isomer_shift_mm_per_s": 4.29, "quadrupole_splitting_mm_per_s": 0.2, "Vzz_1e21_V_per_m2": -2.34, "asymmetry": 0.33, "Vzz_axis": "along c"}}}, "structure": {"cell": {"a": 6.853, "c": 12.695}, "sites": [["Tl", "2a", 0, 0, 0], ["Bi", "2a", 0, 0, 0.3338], ["Sn", "2a", 0, 0, 0.6713], ["Cl", "4c", 0.1801, 0.1801, 0.501], ["Cl", "4c", 0.2089, 0.2089, 0.1903], ["Cl", "4c", 0.2222, 0.2222, 0.8216]], "relaxed_in": "r²SCAN+rVV10", "starting_structure": "a calculated one from the Alexandria database"}, "ground_state": {"method": "r²SCAN+rVV10", "program": "dft", "energy_above_hull_meV_per_atom": 78, "magnetic_order": "none"}, "notes_on_the_results": {"notes": ["By Löwdin's projections, Sn's valence shell holds 1.93 s and 1.28 p electrons, of which the p orbital along the axis of Vzz holds 0.44 electrons, and the two across it 0.42 each on average. These counts move charge from anions to cations, so they compare only between sites with like neighbours, and to about 0.03 electron. In our tests an imbalance of under 0.2 electron followed the gradient poorly. In a few test crystals an s electron was worth about +3.6 mm/s of shift, and a p electron −0.4."]}, "run_times": {"this_property": ["r²SCAN+rVV10 single point with electric field gradients (18 atoms, 64 k-points): 66 s on 4 vCPUs (Intel Xeon).", "r²SCAN+rVV10 single point (18 atoms, 64 k-points): 84 s on 4 vCPUs (Intel Xeon).", "Together these used 10 vCPU-minutes."]}}